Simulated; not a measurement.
{"formula": "TlCu(SO4)(OH)", "space_group": "P2_1/m", "property": "magnetic ground state among collinear orders", "method": {"name": "r²SCAN+rVV10", "program": "dft", "known_error": "On insulators without a U in our tests, it told rightly whether a magnet has a net moment or is an antiferromagnet in 124 of 135, missed measured ordered moments by 0.4 μB on average, and gave an order to 9 of 22 that really have none. Its competing phases and elements may have used one too. Put on one zero, their energies agreed within 0.13 meV per atom in nine of ten, but about one magnetic run in fifty ended in another state."}, "notes": ["The moments are spins alone, and a site's is that within a sphere whose radius is about 0.4 of its atom's shortest bond.", "A label such as O1 counts that element's sites, in the structure's order.", "The values with spin–orbit coupling rest on a further run, with no atom moved and the spins started along c. All the others leave it out.", "Without a U, the gap in r²SCAN+rVV10 of a compound with moments on an open d shell can be several times too narrow."], "caution": "Some of these results are doubtful; see the notes after them.", "values": {"magnetic_order": "antiferromagnetic", "kind_of_order_is_decided_in_this_method": false, "net_moment_μB_per_formula_unit": 0.0, "site_moments_μB": {"Cu": [0.7, -0.7], "O1": [0.06, -0.06, 0.0], "O3": [0.09, -0.09, 0.0]}, "with_spin_orbit": {"sizes_of_spin_moments_μB": {"Cu": 0.7}}, "without_it_on_the_same_k_points": {"sizes_of_spin_moments_μB": {"Cu": 0.7}}, "list_of_orders": [{"order": "spins opposed in none of the Cu–Cu pairs at 2.90 Å, none at 4.45 Å and all at 8.77 Å", "energy_meV_per_magnetic_atom": 0.0}, {"order": "parallel spins", "energy_meV_per_magnetic_atom": 0}, {"order": "spins opposed in none of the Cu–Cu pairs at 2.90 Å, all at 4.45 Å and all at 8.77 Å", "energy_meV_per_magnetic_atom": 0.1}, {"order": "spins opposed in none of the Cu–Cu pairs at 2.90 Å, all at 4.45 Å and none at 8.77 Å", "energy_meV_per_magnetic_atom": 0.1}, {"order": "the ground state's order (spins opposed in half of the Cu–Cu pairs at 2.90 Å, none at 4.45 Å and none at 8.77 Å)", "energy_meV_per_magnetic_atom": 0.2}, {"order": "spins opposed in all of the Cu–Cu pairs at 2.90 Å, all at 4.45 Å and none at 8.77 Å", "energy_meV_per_magnetic_atom": 2.1}]}, "structure": {"cell": {"a": 4.442, "b": 5.809, "c": 8.77, "beta": 95.22}, "sites": [["Tl", "2e", 0.114, 0.25, 0.3963], ["Cu", "2a", 0, 0, 0], ["H", "2e", 0.4086, 0.25, 0.1072], ["S", "2e", 0.4864, 0.25, 0.7747], ["O", "2e", 0.1902, 0.25, 0.109], ["O", "2e", 0.6579, 0.25, 0.6396], ["O", "2e", 0.7094, 0.25, 0.9206], ["O", "4f", 0.3039, 0.0396, 0.783]], "relaxed_in": "r²SCAN+rVV10", "starting_structure": "a measured one from the Crystallography Open Database"}, "ground_state": {"method": "r²SCAN+rVV10", "program": "dft", "energy_above_hull_meV_per_atom": 0}, "notes_on_the_results": {"notes": ["The lowest orders lie so close that the rougher and the final runs rank them differently, so the kind of order isn't decided.", "By their coarse meshes of k-points, the list's energies can be several meV off.", "Spins are opposed in half of the Cu–Cu pairs at 2.90 Å. The spins form (010) layers 2.9 Å apart, two up and two down.", "This is the lowest state found from 13 collinear starts. The list's distances and energies, per Cu, are from rougher runs with fewer k-points, on the structure relaxed from parallel spins. With the two compared states relaxed and with the full k-points, this state lies 0.5 meV per Cu below parallel spins. The order that is lowest in the list ends 0.5 meV per Cu above this one. The list leaves out further states, from +0.2 up."]}}